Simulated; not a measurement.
{"formula": "Sr2Au6GaSn", "space_group": "Pmmn", "property": "electric field gradients and quadrupole couplings", "method": {"name": "r²SCAN", "program": "dft", "known_error": "These runs use's own PAW data, which differ from the ground state's."}, "notes": ["The gradients are for atoms at rest. Vzz is the tensor's principal value of largest size. A coupling is the size of eQVzz/h, for the isotope's tabulated quadrupole moment Q (Stone, IAEA, INDC(NDS)-0833, 2021). A site's number counts its element's sites in the structure's order.", "Spin–orbit coupling is left out, which can move the gradients at and beside Au and Sn. In our tests it moved some heavy elements' by next to nothing, and Bi's in Bi₂Se₃ by over half."], "caution": "Some of these results are doubtful; see the notes after them.", "structure": {"origin_choice": 2, "cell": {"a": 5.794, "b": 8.966, "c": 9.21}, "sites": [["Sr", "4e", 0.25, 0.4998, 0.2299], ["Au", "4e", 0.25, 0.501, 0.6066], ["Au", "4f", 0.0067, 0.25, 0.9797], ["Au", "4f", 0.503, 0.25, 0.5095], ["Ga", "2a", 0.25, 0.25, 0.7499], ["Sn", "2b", 0.25, 0.75, 0.7758]], "relaxed_in": "r²SCAN", "starting_structure": "a calculated one from the Alexandria database"}, "values": {"sites": {"Sr": {"Vzz_1e21_V_per_m2": -1.83, "asymmetry": 0.17, "isotope": "87Sr", "quadrupole_coupling_size_MHz": 13.5, "highest_NQR_line_MHz": 2.24}, "Au1": {"Vzz_1e21_V_per_m2": -19.6, "asymmetry": 0.22, "Vzz_axis": "at 36° to its shortest bond (to Ga)", "isotope": "197Au", "quadrupole_coupling_size_MHz": 260, "highest_NQR_line_MHz": 131}, "Au2": {"Vzz_1e21_V_per_m2": 35.2, "asymmetry": 0.53, "Vzz_axis": "along b", "isotope": "197Au", "quadrupole_coupling_size_MHz": 466, "highest_NQR_line_MHz": 243}, "Au3": {"Vzz_1e21_V_per_m2": 21.3, "asymmetry": 0.04, "Vzz_axis": "at 57° to its shortest bond (to Ga)", "isotope": "197Au", "quadrupole_coupling_size_MHz": 281, "highest_NQR_line_MHz": 141}, "Ga": {"Vzz_1e21_V_per_m2": -3.12, "asymmetry": 0.91, "isotope": "69Ga", "quadrupole_coupling_size_MHz": 12.9, "highest_NQR_line_MHz": 7.29}, "Sn": {"Vzz_1e21_V_per_m2": 8.21, "asymmetry": 0.96}}}, "ground_state": {"method": "r²SCAN", "program": "dft", "energy_above_hull_meV_per_atom": 45, "magnetic_order": "none"}, "notes_on_the_results": {"notes": ["By Löwdin's projections in the DFT code, Au1's d orbitals hold 9.67 electrons, and dxy + dx²−y² − (dxz + dyz)/2 − dz² is +0.07, with z along the axis of Vzz; Au2's d orbitals hold 9.69 electrons, and dxy + dx²−y² − (dxz + dyz)/2 − dz² is −0.07, with z along the axis of Vzz; Au3's d orbitals hold 9.71 electrons, and dxy + dx²−y² − (dxz + dyz)/2 − dz² is −0.02, with z along the axis of Vzz. These counts move charge from anions to cations, so they compare only between sites with like neighbours, and to about 0.03 electron. A positive imbalance makes Vzz more positive, but uneven p orbitals, which aren't counted, often outweigh it.", "The gradient at Au1, Au2 and Au3 is less sure than the known error says. Those of linear gold(I) were 11 to 38% too small, and those of square-planar gold(III) up to 1.9 mm/s off, most of all where the measured one is near zero.", "At Sr, Ga and Sn, a coarser mesh of k-points may change the gradient by up to a quarter, or by 0.04 × 10²¹ V/m² where it is small.", "Where the asymmetry is near 1, Vzz's sign and axis say little."]}, "run_times": {"this_property": ["r²SCAN single point with electric field gradients (20 atoms, 400 k-points): 2.3 min on 16 vCPUs (Intel Xeon).", "r²SCAN single point with electric field gradients on a coarser k-mesh as a check (20 atoms, 180 k-points): 81 s on 4 vCPUs (Intel Xeon).", "r²SCAN single point (20 atoms, 180 k-points): 64 s on 16 vCPUs (Intel Xeon).", "Together these used 60 vCPU-minutes."]}}